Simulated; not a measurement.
{"formula": "SrSbF5", "space_group": "Pbcm", "property": "quasiparticle band gap", "method": {"name": "G₀W₀ from r²SCAN, without phonons or spin–orbit coupling, but for the values that name the coupling", "program": "dft", "known_error": "In our tests on 11 crystals to which it gave over 7 eV, G₀W₀ from r²SCAN missed the measured band gap by 0.45 eV on average and by up to 0.9, and was too wide in all five oxides and too narrow in three of four fluorides."}, "notes": ["For the gap with spin–orbit coupling, each band edge is moved as the coupling moves it in r²SCAN.", "Excitons absorb light below this gap: in our calculations on halides by 0.1 eV in a network with a narrow gap, as in PbI₂, and by 0.5 to 2.3 eV where the gap is wide or the complexes are separate, as in NaCl, LiF and Cs₂TiBr₆.", "The DFT code gives the quasiparticle levels, and our own scripts extrapolate them in plane waves and k-points and interpolate them onto a denser mesh of k-points.", "Coordinates of k are in the reciprocal axes of the conventional cell."], "caution": "The crystal's structure or ground state is in some doubt; see the notes after the results.", "values": {"band_gap_eV": 8.09, "gap_type": "indirect", "valence_top_at": "zone-boundary point k = (0.5, 0, 0)", "conduction_bottom_at": "Γ", "least_direct_gap_eV": 8.37, "least_direct_gap_at": "zone-boundary point k = (0.5, 0, 0)", "numerical_error_eV": 0.1, "quasiparticle_weight_at_valence_top": 0.82, "quasiparticle_weight_at_conduction_bottom": 0.87, "gap_between_the_same_states_in_r²SCAN_eV": 5.32, "gap_between_the_same_states_with_bare_exchange_eV": 13.1, "band_gap_with_spin_orbit_eV": 8.05, "least_direct_gap_with_spin_orbit_eV": 8.32}, "structure": {"cell": {"a": 4.403, "b": 8.801, "c": 11.179}, "sites": [["Sr", "4c", 0.013, 0.25, 0], ["Sb", "4d", 0.3922, 0.0541, 0.25], ["F", "4d", 0.0764, 0.2146, 0.25], ["F", "8e", 0.0897, 0.5117, 0.6129], ["F", "8e", 0.4743, 0.703, 0.1119]], "relaxed_in": "r²SCAN", "starting_structure": "a measured one from the Crystallography Open Database"}, "ground_state": {"method": "r²SCAN", "program": "dft", "energy_above_hull_meV_per_atom": 0, "band_gap_eV": 5.32, "band_gap_with_spin_orbit_eV": 5.28, "magnetic_order": "none"}, "notes_on_the_results": {"notes": ["On 16 k-points, with the screening and the empty bands cut off at 100 eV, G₀W₀'s gap is an unconverged 7.58 eV. Extrapolating the mesh, from 8 and 16 points, changes that by 0.00 eV. Extrapolating the basis, by runs with harder PAW files and cutoffs of up to 260 eV on a coarser mesh, and by a remainder that is fitted to higher cutoffs in small cells, changes it by +0.51 eV. The numerical error is about ±0.10 eV, mostly from the basis.", "Leaving out phonons usually makes so wide a gap wider than the real one, but G₀W₀ itself can fall short here, and the two errors then partly cancel: against measured gaps with the phonons' narrowing removed, G₀W₀ from r²SCAN was 0.3 eV too narrow in MgO and 0.9 in LiF.", "The remaining notes are on the crystal's structure and ground state.", "Learned potentials relaxed some other structures of this formula and put them higher, and DFT didn't calculate them, so one may still be lower."]}, "run_times": {"this_property": ["G₀W₀@r²SCAN quasiparticle energies with their ground state, 3 runs (28 atoms): from 27 s (8 k-points, 1,104 bands, 100 eV screening cutoff) to 1.7 min (16 k-points, 1,104 bands, 100 eV screening cutoff) on 16 vCPUs (Intel Xeon), summing to 3.7 min.", "G₀W₀@r²SCAN quasiparticle energies with their ground state, 2 runs (28 atoms, 2 k-points): 43 s (1,104 bands, 100 eV screening cutoff) and 2.2 min (1,190 bands, 105 eV screening cutoff) on 4 vCPUs (Intel Xeon).", "G₀W₀@r²SCAN quasiparticle energies with their ground state (28 atoms, 2 k-points, 4,256 bands, 260 eV screening cutoff): 2.2 min on 60 vCPUs (Intel Xeon).", "r²SCAN single point with band energies (28 atoms, 24 k-points, bands at 2 k-points): 39 s on 4 vCPUs (Intel Xeon).", "r²SCAN+SOC single point with band energies (28 atoms, 24 k-points, with a search for the band edges over many further k-points): 51 s on 16 vCPUs (Intel Xeon).", "Together these used 3.7 vCPU-hours."]}}